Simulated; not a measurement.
{"formula": "Sr2Fe2O5", "space_group": "Ima2", "property": "electronic permittivity and Born charges", "method": {"name": "HSE06 perturbation theory, with the ions held, on the structure from r²SCAN+U (U = 2.5 eV on Fe), in its magnetic order", "program": "dft", "known_error": "In our tests of HSE06 on 15 magnetic insulators, beside four in which it gave no value or didn't finish, the electronic permittivity was typically 6% from the measured one, and no crystal's mean error was much over 10%, except in two compounds of Eu, whose values were 20 and 51% too high."}, "notes": ["The indices and the reflectance, at normal incidence, hold well below the gap and above the vibrations, and the polarisability is by Clausius and Mossotti's relation. A single permittivity is a mean over directions, and the single index and the reflectance follow from the mean electronic permittivity. The principal indices are listed lowest first, and the birefringence is their spread.", "Tensors have x along a and y in the plane of a and b, and a Born tensor is that of the atom at its site's listed position, with a row for each direction of the field. An element's sites are numbered in the structure's order.", "The structure's stability wasn't tested in HSE06.", "The remaining notes are on the crystal's structure and ground state.", "In our tests on oxides, the gap in r²SCAN with a U missed measured ones by 0.5 eV on average, and was about as often too wide as too narrow.", "r²SCAN+U can choose the wrong magnetic order, or give one to a crystal that really has none."], "structure": {"cell": {"a": 15.473, "b": 5.708, "c": 5.543}, "sites": [["Sr", "8c", 0.1087, 0.017, 0], ["Fe", "4a", 0, 0, 0.4953], ["Fe", "4b", 0.25, 0.5683, 0.0356], ["O", "4b", 0.25, 0.6408, 0.3698], ["O", "8c", 0.0086, 0.7474, 0.2468], ["O", "8c", 0.1397, 0.0514, 0.4808]], "relaxed_in": "r²SCAN+U (U = 2.5 eV on Fe)", "starting_structure": "a calculated one from the Materials Project"}, "values": {"electronic_permittivity": 4.36, "refractive_index": 2.09, "principal_refractive_indices": [2.056, 2.08, 2.129], "birefringence": 0.072, "reflectance_below_the_gap": 0.124, "electronic_polarisability_Å3_per_formula_unit": 15.4, "electronic_permittivity_tensor": [[4.53, 0, 0], [0, 4.23, 0], [0, 0, 4.33]], "born_charges_e": [{"site": "Sr", "mean": 2.47, "tensor": [[2.42, 0.03, -0.05], [-0.12, 2.56, 0.04], [-0.12, 0.08, 2.43]]}, {"site": "Fe1", "mean": 4.34, "tensor": [[3.97, 0.28, 0], [-0.45, 4.61, 0], [0, 0, 4.44]]}, {"site": "Fe2", "mean": 2.84, "tensor": [[3.67, 0, 0], [0, 2.15, 0.03], [0, -0.37, 2.69]]}, {"site": "O1", "mean": -2.07, "tensor": [[-1.64, 0, 0], [0, -1.88, -0.55], [0, -0.77, -2.7]]}, {"site": "O2", "mean": -2.67, "tensor": [[-1.92, 0, 0], [0, -3.11, -0.87], [0, -0.92, -2.98]]}, {"site": "O3", "mean": -2.35, "tensor": [[-3.51, 0.5, -0.21], [0.63, -1.89, 0.1], [-0.14, 0.03, -1.67]]}]}, "ground_state": {"method": "r²SCAN+U", "program": "dft", "energy_above_hull_meV_per_atom": 0, "magnetic_order": "antiferromagnetic"}, "run_times": {"this_property": ["HSE06 single point (36 atoms, 12 k-points, spin-polarised): 1.9 min on 16 vCPUs (AMD EPYC).", "HSE06 DFPT permittivity and Born charges with their ground state (36 atoms, 12 k-points, spin-polarised): 34 min on 32 vCPUs (AMD EPYC).", "Together these used 19 vCPU-hours."]}}